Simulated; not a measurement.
{"formula": "Zn2VO4", "space_group": "Imma", "property": "relaxed structure and formation energy", "method": {"name": "r²SCAN+U (U = 1 eV on V)", "program": "dft", "known_error": "On oxides and halides with a U in our tests, it missed measured formation enthalpies by 0.03 eV per atom and volumes by 1% on average. Its competing phases and elements may have used any of our builds. Put on one zero, their energies agreed within 0.13 meV per atom in nine of ten, but about one magnetic run in fifty ended in another state."}, "notes": ["A learned potential took the relaxation's first steps, and DFT finished it. No distortion of lower symmetry was looked for, except any that an order of spins or orbitals brings, so the crystal may be unstable against one.", "The hull is built from a list of measured and predicted phases of these elements, in the same method. Most of those were relaxed by a learned potential and then loosely by DFT, which in a few left the potential's cell as it was.", "The energies of the metals with a U, and of O₂, F₂ and Cl₂, each have a shift that is fitted to measured formation enthalpies.", "A label such as Zn1 counts that element's sites, in the structure's order.", "The formation energy is relative to hcp Zn, V's fitted energy and O₂'s fitted energy.", "Our list of phases has no other structure of this formula, so none was compared.", "The relaxed crystal is itself among the listed phases, one from the Materials Project.", "Its gap is called direct or indirect in the zone of the magnetic cell, which is twice as large as the crystal's primitive cell and folds its bands.", "In our tests on six oxides and oxyhalides of Ti or V with one d electron, the gap in r²SCAN with a U was 0.1 to 0.7 eV too narrow in three, but about 0.8 too wide in the three whose measured gaps are only 0.1 to 0.2 eV.", "r²SCAN+U can choose the wrong magnetic order, or give one to a crystal that really has none.", "A U can give moments to a compound with one d electron that really has none, as it does the metal SrVO₃, and VO₂, whose ions really pair."], "caution": "Some of these results are doubtful; see the notes after them.", "values": {"formation_energy_eV_per_atom": -2.022, "energy_above_hull_meV_per_atom": 20, "band_gap_eV": 1.31, "gap_is_direct": false, "least_direct_gap_eV": 1.33, "density_g_per_cm3": 5.52, "volume_Å3_per_atom": 10.56, "magnetic_order": "antiferromagnetic", "kind_of_order_is_decided_in_this_method": true, "net_moment_μB_per_formula_unit": 0.0, "dimensions_of_bonding": 3, "is_polar": false, "nearest_neighbours_Å": {"V–O": 1.87, "Zn–O": 1.96}, "neighbours": {"Zn1": "6 O (4 at 2.06 and 2 at 2.14 Å) [ZnO₆ octahedron, angles 81 to 99°]", "Zn2": "4 O (2 at 1.96 and 2 at 1.97 Å) [ZnO₄ tetrahedron, angles 104 to 113°]", "V": "6 O (2 at 1.87 and 4 at 1.99 Å) [VO₆ octahedron, angles 84 to 96°]", "O1": "2 Zn at 1.96 and 2.14 Å and 2 V at 1.99 Å", "O2": "1 V at 1.87 Å and 3 Zn (1 at 1.97 and 2 at 2.06 Å)"}, "shortest_distances_of_other_pairs_Å": {"V–V": 2.96, "Zn–Zn": 2.97, "Zn–V": 2.97}, "lowest_mixture_of_other_formulas": [{"formula": "Zn3V2O8", "space_group": "Cmce", "share_of_atoms": 0.464, "formation_energy_eV_per_atom": -2.085, "structure_is_from": "the Materials Project"}, {"formula": "ZnO", "space_group": "P6_3mc", "share_of_atoms": 0.286, "formation_energy_eV_per_atom": -1.71, "structure_is_from": "the Materials Project"}, {"formula": "ZnV2O4", "space_group": "I4_1/a", "share_of_atoms": 0.25, "formation_energy_eV_per_atom": -2.34, "structure_is_from": "the Materials Project"}], "energy_above_that_mixture_meV_per_atom": 20}, "measured": ["Measured on Zn2VO4 (Fd-3m): density 5200 kg/m³, or 5.2 g/cm³.", "Measured on Zn2VO4 (Fd-3m): density 5200 kg/m³."], "structure": {"cell": {"a": 5.929, "b": 5.934, "c": 8.405}, "sites": [["Zn", "4a", 0, 0, 0], ["Zn", "4e", 0, 0.25, 0.6173], ["V", "4c", 0.25, 0.25, 0.25], ["O", "8h", 0, 0.0259, 0.2535], ["O", "8i", 0.2387, 0.25, 0.0271]], "relaxed_in": "r²SCAN+U (U = 1 eV on V)", "before_relaxation": {"source": "a calculated one from the Materials Project", "space_group": "Imma", "cell": {"a": 5.908, "b": 5.94, "c": 8.457}, "sites": [["Zn", "4a", 0, 0, 0], ["Zn", "4e", 0, 0.25, 0.6169], ["V", "4c", 0.25, 0.25, 0.25], ["O", "8h", 0, 0.0248, 0.2536], ["O", "8i", 0.2388, 0.25, 0.0274]]}}, "notes_on_the_results": {"notes": ["Through its 6 O, Zn1 shares edges with 2 Zn and 4 V, and corners with 6 Zn (Zn–O–Zn 118 to 119°). Through its 4 O, Zn2 shares corners with 6 Zn (Zn–O–Zn 118 to 119°) and 6 V. Through its 6 O, V shares edges with 4 Zn and 2 V, and corners with 6 Zn.", "Occupations of the d shells' natural orbitals, out of 1 for each spin, with U = 1 eV on V: V, majority 0.98, 0.36, 0.30, 0.22, 0.21 and minority 0.32, 0.29, 0.18, 0.17, 0.10.", "The electrons with a U may settle in several states, and this is the lowest that a search found in this cell."]}, "run_times": {"relaxation_and_ground_state": ["r²SCAN+U single point, 13 runs: from 6 s (14 atoms, 4×4×4 k-mesh, light settings) to 2.1 min (28 atoms, 192 k-points, spin-polarised) on 4 vCPUs, summing to 6.8 min.", "r²SCAN+U single point, 5 runs (spin-polarised): from 7 s (14 atoms, 300 k-points) to 9 s (28 atoms, 32 k-points, light settings) on 16 vCPUs (AMD EPYC), summing to 41 s.", "r²SCAN+U search for the lowest filling of the orbitals, 2 runs (spin-polarised, light settings): 18 s (28 atoms, 15 k-points) and 30 s (14 atoms, 16 k-points) on 4 vCPUs (Intel Xeon 6975P-C).", "r²SCAN+U relaxation (14 atoms, 4×4×4 k-mesh, spin-polarised, 6 steps): 24 s on 4 vCPUs (Intel Xeon Platinum 8259CL).", "r²SCAN+U relaxation, 2 runs (28 atoms, 32 k-points, spin-polarised, 6 steps): 14 to 18 s each on 16 vCPUs (AMD EPYC).", "r²SCAN+U single point with band energies, 2 runs (28 atoms, 192 k-points, spin-polarised): 4 s (bands at 42 k-points) and 4 s (bands at 81 k-points) on one H100 GPU.", "r²SCAN+U single point with band energies (28 atoms, 192 k-points, bands at 17 k-points, spin-polarised): 45 s on 4 vCPUs (AMD EPYC 9R45).", "Together these used 54 vCPU-minutes and 8 s of an H100."]}}